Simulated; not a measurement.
{"title": "Diffusion of Fe through orthorhombic MoN, by Mo vacancies", "series": ["Fe in conducting nitrides, on a metal's site", "Guests in orthorhombic MoN, on the Mo site"], "method": "Plane-wave PAW DFT in our DFT code, in a neutral periodic cell of the ideal crystal, of fixed size, at 0 K, with no zero-point energy or spin–orbit coupling. The learned potential PET-OMat-S 1.0 proposed starting structures, and gives none of the values. r²SCAN relaxed them with quicker settings: a 2×2×2 k-mesh, a smearing of 0.2 eV, coarser grids, larger cores for a host's late metals, and plane waves that fade out around 390 eV. r²SCAN's energies are single points at those structures, on a 7×7×6 mesh (interpolated from a coarser one) with that cutoff at 510 eV and a search for lower electronic and magnetic states, and are extrapolated from a smearing of 0.1 eV to none. PBEsol, RPBE and optB86b-vdW gave single points on the coarse mesh, with spin only where r²SCAN has moments and with those structures stretched to each one's own lattice, and take r²SCAN's correction for the mesh. As a second code, VASP repeated r²SCAN's single points on the coarse mesh, at 600 eV and with its own PAW datasets, and takes the same correction. It's left out where its run seems to have lost the guest's moment, or didn't converge.", "search": "The potential found 20 forms and tried 81 paths between them. r²SCAN then made 19 relaxations, screened the saddles that could matter by single points, and made 14 climbing-image elastic bands, from bent starts. No saddle's vibrations were calculated. The search allows one vacancy, within 4.8 Å of the guest, and at most one host atom on a wrong site, so it leaves out clusters of vacancies. This is diffusion through the perfect lattice, while in a real film grain boundaries are often much faster.", "definitions": "The migration barrier is the highest saddle of the lowest path found on which the guest can travel without end, over the defect's lowest form. The pair has to travel as a whole, so the vacancy must also get round the guest, or leave it and come back. A binding energy is positive where the two attract. The activation energies are the highest saddle over the lone guest on its site, with and without the cost of making the vacancy, and hold at low temperature while few guests are paired. But where a vacancy costs less than the binding energy, most guests on these sites are paired in equilibrium, so the one with equilibrium vacancies counts from the pair, and equals the migration barrier. Clusters aren't allowed for. A guest that prefers another sort of site has to pay that difference too. A removed host atom goes to a reservoir at either of two limits. Each is where the host meets that pure element (body-centred cubic Mo; N₂ gas) or, if that comes first, where the other element's vacancies cost nothing. Each method has its own limits, which are named as in r²SCAN. These are outer bounds, which ignore antisites, the host's other compounds and any that the guest would form. A relaxation volume is by how much the defect would swell the crystal at a fixed shape (which the bulk modulus also assumes), and directions are on the conventional cell's three axes.", "known_errors": "Against measurements, the main method's activation energies with equilibrium vacancies, taken at a pure element's chemical potential or midway between the two and not at these records' narrower limits, were 51% off on average (2.25 eV, and at worst 101% too high, for Mo in MoSi₂) for 10 cases in TiC, ZrC, NbC, NiAl, MoSi₂, TiSi₂, CoSi₂ and TiN, and 9 were too high. That misses our mark for the values. The other functionals erred alike. The cell's size and the search's limits explain a part. The rest, which wasn't tested, is probably that real samples are off stoichiometry, and diffuse by clusters of defects or along boundaries. So diffusion in a real film may be many decades faster. The barrier wasn't checked apart from the other terms. In tests, a final mesh 1.6 times as dense moved 9 barriers by 0.01 eV on average (0.4% of their size, and 0.03 eV at most), and 21 vacancies' formation energies by 0.03 eV on average (1.4% of their size, and 0.13 eV at most). Cells of twice the size moved 14 barriers by 0.09 eV on average (3.0% of their size, and 0.39 eV at most), and 12 vacancies' formation energies by 0.07 eV on average (2.3% of their size, and 0.29 eV at most). VASP in our DFT code's place moved 7 barriers by 0.01 eV on average (0.3% of their size, and 0.02 eV at most), and 4 vacancies' formation energies by 0.01 eV on average (0.3% of their size, and 0.02 eV at most). The search can miss a lower path or form. Of 53 routes that a test searched again, twice as hard and with other potentials, 4 ended with a saddle or a resting form over 0.1 eV lower, and 2 with one that much higher, by up to 23% of the barrier. Binding energies are less sure in proportion. The denser mesh moved 7 of them by 0.03 eV on average (9% of their size, and 0.06 eV at most), and the larger cells moved 10 by 0.04 eV (10%, and 0.14 eV at most).", "doubts": ["Some of these results are doubtful; see the notes after them."], "host": {"name": "orthorhombic MoN", "structure": "MnP type, a distortion of the NiAs stacking, as a model of the hexagonal δ phase, which is unstable at 0 K in r²SCAN", "space_group": "Pnma (62)", "r²SCAN lattice constants, Å": [5.619, 2.854, 5.016], "r²SCAN bulk modulus, GPa": 355, "supercell": "96 sites, at least 10.24 Å from their images", "formation energy, eV per atom": {"r²SCAN": -0.51, "PBEsol": -0.61, "RPBE": -0.22, "optB86b-vdW": -0.59, "r²SCAN in VASP": -0.52}, "r²SCAN mean Bader charges, e": {"Mo": 1.48, "N": -1.48}, "r²SCAN chemical potentials, in eV from the pure elements'": {"Mo-rich": {"Mo": 0.0, "N": -1.03}, "N-rich": {"Mo": -1.03, "N": 0.0}}}, "values": {"migration barrier, eV": {"r²SCAN": 2.34, "PBEsol": 2.35, "RPBE": 2.17, "optB86b-vdW": 2.29}, "vacancy's formation energy, eV": {"against pure Mo": {"r²SCAN": 1.04, "PBEsol": 1.07, "RPBE": 0.53, "optB86b-vdW": 1.07, "r²SCAN in VASP": 1.03}, "Mo-rich": {"r²SCAN": 1.04, "PBEsol": 1.07, "RPBE": 0.53, "optB86b-vdW": 1.07, "r²SCAN in VASP": 1.03}, "N-rich": {"r²SCAN": 0.01, "PBEsol": 0.0, "RPBE": 0.09, "optB86b-vdW": 0.0, "r²SCAN in VASP": 0.0}}, "activation energy with equilibrium vacancies, eV": {"Mo-rich": {"r²SCAN": 3.25, "PBEsol": 3.51, "RPBE": 2.66, "optB86b-vdW": 3.42}, "N-rich": {"r²SCAN": 2.34, "PBEsol": 2.44, "RPBE": 2.22, "optB86b-vdW": 2.34}}, "binding energy of the lowest pair, eV": {"r²SCAN": 0.13, "PBEsol": -0.09, "RPBE": 0.03, "optB86b-vdW": -0.05}, "activation energy at a fixed concentration of vacancies, eV": {"r²SCAN": 2.21, "PBEsol": 2.44, "RPBE": 2.14, "optB86b-vdW": 2.34}, "r²SCAN binding energy of a pair 4.01 Å apart, partly with the quicker settings, eV": -0.06, "the path's highest hop that moves the guest": {"in which": "the guest moves 2.53 Å", "its top over the lowest pair, eV": {"r²SCAN": 1.28, "PBEsol": 1.25, "RPBE": 1.14, "optB86b-vdW": 1.2}}, "directions": "That barrier is for travel along [0 1 0] or any equivalent. A vacancy that goes further than 4.8 Å from the guest wasn't tried, and might open more directions at that barrier.", "migration barrier within the (1 0 0) plane or any equivalent (an upper bound), eV": {"r²SCAN": 2.68, "PBEsol": 2.84, "RPBE": 2.6, "optB86b-vdW": 2.74}, "migration barrier in all three dimensions (an upper bound), eV": {"r²SCAN": 3.04, "PBEsol": 3.23, "RPBE": 2.92, "optB86b-vdW": 3.11}, "agreement": "r²SCAN, PBEsol, RPBE and optB86b-vdW put the migration barrier from 2.17 to 2.35 eV, a spread of 8% of r²SCAN's value."}, "rates": {"about": "Each is log₁₀ of a rate in s⁻¹, as ν exp(−E/kT) with that functional's energy. ν is 6.3 THz, the frequency in a sine-shaped well of the limiting hop's r²SCAN height, length and mass. That leaves out the entropy and the number of equivalent hops, which can add two or more decades, and an error of 0.1 eV is 0.75 decades at 400 °C.", "one pair's passages over the highest saddle": {"100 °C": {"r²SCAN": -18.7, "PBEsol": -19.0, "RPBE": -16.5, "optB86b-vdW": -18.1}, "400 °C": {"r²SCAN": -4.7, "PBEsol": -4.8, "RPBE": -3.4, "optB86b-vdW": -4.3}, "800 °C": {"r²SCAN": 1.8, "PBEsol": 1.8, "RPBE": 2.6, "optB86b-vdW": 2.1}}}, "the lowest form, in r²SCAN": {"form": "The guest is on a site of Mo, 0.18 Å from its centre. Empty site: Mo (2.5 Å from the guest).", "guest's nearest atoms' distances, Å": {"N": [2.07, 2.09, 2.18, 2.2, 2.3, 2.43], "Mo": [2.61]}, "guest's Bader charge, e": 1.26, "guest's Bader volume, Å³": 9.0, "guest's moment, μB": 3.31, "relaxation volume, Å³": -6.1, "atoms around the guest (x y z from it, Å)": "N 1.52 0.14 1.39; N -1.48 -1.39 0.50; N -1.47 1.51 0.55; N 1.32 -1.36 -1.12; N 1.31 1.51 -1.14; N -1.34 0.08 -2.03; Mo 0.02 1.56 2.09; Mo 2.75 0.10 -0.43; Mo -2.76 0.08 -0.45; Mo 0.00 -2.86 -0.16; Mo 0.00 2.96 -0.17; Mo 0.01 -1.39 -2.93; N -1.32 0.12 3.05; Mo 0.02 1.55 -2.96; N 1.48 -2.76 1.35"}, "the highest saddle, in r²SCAN": {"on a hop in which": "an atom of Mo moves 1.72 Å", "that atom's nearest atoms' distances, Å": {"N": [1.96, 1.96, 2.04, 2.45], "Fe": [2.46]}, "guest's nearest atoms' distances, Å": {"N": [2.03, 2.04, 2.09, 2.19, 2.37, 2.52], "Mo": [2.46, 2.58, 2.59]}, "guest's Bader charge, e": 1.03, "guest's Bader volume, Å³": 8.5, "guest's moment, μB": 2.79, "relaxation volume, Å³": -3.4, "atoms around the guest (x y z from it, Å)": "N 1.39 -1.17 -0.92; N -1.49 -1.13 0.80; N 1.38 0.37 1.53; N -1.29 0.31 -1.74; N 1.27 1.78 -0.93; Mo 0.18 2.35 0.71; N -1.67 1.71 0.77; Mo 0.01 -1.16 2.31; Mo 0.01 -2.59 0.06; Mo 2.76 0.37 -0.23; Mo -2.79 0.26 -0.20; Mo 0.02 -1.14 -2.71; Mo 0.00 1.81 -2.69; N -1.32 -2.53 -1.73; N 1.52 -2.53 1.58"}, "path": {"about": "Energies here are r²SCAN's with the quicker settings, over form A, which is the lowest with the final ones. These hops can be repeated without end, and each round advances the guest by 1.43 Å along [0 1 0] on average.", "forms": {"A": {"energy, eV": 0.0, "form": "The guest is on a site of Mo, 0.18 Å from its centre. Empty site: Mo (2.5 Å from the guest)."}, "B": {"energy, eV": 1.88, "form": "The guest is on a site of Mo, 0.61 Å from its centre. Empty or shared sites: Mo (3.2 Å from the guest), Mo (3.3 Å from the guest). An atom of Mo (2.4 Å from the guest) lies off the sites, 1.93 Å from an atom of N."}, "C": {"energy, eV": 0.26, "form": "The guest is on a site of Mo, 0.16 Å from its centre. Empty site: Mo (2.7 Å from the guest)."}}, "hops": [{"from": "A", "to": "B", "in which": "an atom of Mo moves 1.72 Å", "top, eV": 2.34}, {"from": "B", "to": "C", "in which": "an atom of Mo moves 1.6 Å", "top, eV": 2.18}, {"from": "C", "to": "C", "in which": "the guest moves 2.53 Å", "top, eV": 1.25}, {"from": "C", "to": "B", "in which": "an atom of Mo moves 1.6 Å", "top, eV": 2.18}, {"from": "B", "to": "A", "in which": "an atom of Mo moves 1.72 Å", "top, eV": 2.34}, {"from": "A", "to": "A", "in which": "the guest moves 2.29 Å", "top, eV": 0.69}]}, "notes_on_the_results": {"doubts": ["With the quicker settings the perfect supercell distorts by itself, and gains 0.07 eV. Its defects may distort it differently, so their energies are uncertain by about that much."]}, "run_times": ["r²SCAN relaxation of the perfect supercell, in our DFT code (96 atoms): 48 s on 16 vCPUs (AMD EPYC).", "r²SCAN single points at the full cutoff, on the fine mesh with a search for lower electronic states, and on the coarse mesh, in our DFT code, 2 runs (95 to 96 atoms): 509 to 607 s each on 16 vCPUs (AMD EPYC).", "single points in PBEsol, RPBE, optB86b-vdW, in our DFT code, 2 runs (95 to 96 atoms): 63 to 98 s each on 8 vCPUs (AMD EPYC).", "relaxations of a reference crystal or molecule in each functional, in our DFT code, 8 runs (1 to 8 atoms): 6 to 66 s each on 8 vCPUs (AMD EPYC).", "a search for forms and paths with the learned potential PET-OMat-S 1.0, which only proposes structures (95 atoms): 807 s on 8 vCPUs (AMD EPYC).", "a stretch of the search for the lowest path, which is many r²SCAN relaxations and elastic bands, in our DFT code (95 atoms): 792 s on one H100.", "r²SCAN single points at the full cutoff, on the fine mesh with a search for lower electronic states, and on the coarse mesh, in our DFT code, 10 runs (95 to 96 atoms): 22 to 41 s each on one H100.", "single points in PBEsol, RPBE, optB86b-vdW, in our DFT code, 2 runs (95 to 96 atoms): 27 to 240 s each on one H100.", "a search for single sites' forms with the learned potential PET-OMat-S 1.0, which only proposes structures, 2 runs (95 to 96 atoms): 82 to 493 s each on 4 vCPUs (AMD EPYC).", "r²SCAN relaxations of one site, in our DFT code, 2 runs (95 to 96 atoms): 68 to 301 s each on 8 vCPUs (AMD EPYC, AMD EPYC 9755)."]}